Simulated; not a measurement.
{"formula": "Fe4OF6", "space_group": "P-1", "property": "electric field gradients and quadrupole couplings", "method": {"name": "r²SCAN+U (U = 2.5 eV on Fe)", "program": "dft", "known_error": "In our tests on 74 crystals, none a known magnet or with a U, 83 quadrupole couplings lay typically 10% from the measured ones, but small ones can be far off, and in four salts with nearly degenerate d orbitals Fe's Mössbauer splittings were mostly 1.6 to 3 times too large."}, "notes": ["The gradients are for atoms at rest. Vzz is the tensor's principal value of largest size. A coupling is the size of eQVzz/h, for the isotope's tabulated quadrupole moment Q (Stone, IAEA, INDC(NDS)-0833, 2021). A site's number counts its element's sites in the structure's order.", "The gradients are those of the magnetic state, whose order, uneven filling of the orbitals or slight distortion can give a site a gradient or an asymmetry that the structure's symmetry forbids. Where it makes a site's atoms differ, the largest is given. An NQR line leaves out the hyperfine field of that order, which would split it.", "The remaining notes are on the crystal's structure and ground state.", "In our tests on five chlorides and bromides, the gap in r²SCAN with a U was up to 1.5 eV too narrow. We have tested no fluoride, whose gap may be several eV too narrow.", "r²SCAN+U can choose the wrong magnetic order, or give one to a crystal that really has none."], "caution": "The crystal's structure or ground state is in some doubt; see the notes after the results.", "structure": {"cell": {"a": 5.096, "b": 7.056, "c": 7.065, "alpha": 91.41, "beta": 90.26, "gamma": 90.51}, "sites": [["Fe", "2i", 0.0309, 0.2468, 0.0285], ["Fe", "2i", 0.0576, 0.2464, 0.5099], ["Fe", "2i", 0.4414, 0.9888, 0.2551], ["Fe", "2i", 0.4683, 0.4755, 0.2567], ["O", "2i", 0.2543, 0.2462, 0.2526], ["F", "2i", 0.1262, 0.7838, 0.2272], ["F", "2i", 0.2443, 0.5589, 0.5224], ["F", "2i", 0.2482, 0.5289, 0.9599], ["F", "2i", 0.2499, 0.9523, 0.536], ["F", "2i", 0.2553, 0.9796, 0.9396], ["F", "2i", 0.3788, 0.2658, 0.6959]], "relaxed_in": "r²SCAN+U (U = 2.5 eV on Fe)", "starting_structure": "a calculated one from the Materials Project"}, "values": {"sites": {"Fe1": {"Vzz_1e21_V_per_m2": 9.03, "asymmetry": 0.77}, "Fe2": {"Vzz_1e21_V_per_m2": 20.1, "asymmetry": 0.5}, "Fe3": {"Vzz_1e21_V_per_m2": 20.2, "asymmetry": 0.65}, "Fe4": {"Vzz_1e21_V_per_m2": 9.76, "asymmetry": 0.7}, "O": {"Vzz_1e21_V_per_m2": -0.52, "asymmetry": 0.16, "Vzz_axis": "at 52° to its shortest bond (to Fe)", "isotope": "17O", "quadrupole_coupling_size_MHz": 0.319, "highest_NQR_line_MHz": 0.095}, "F1": {"Vzz_1e21_V_per_m2": -5.54, "asymmetry": 0.39}, "F2": {"Vzz_1e21_V_per_m2": -3.53, "asymmetry": 0.58}, "F3": {"Vzz_1e21_V_per_m2": -3.05, "asymmetry": 0.26}, "F4": {"Vzz_1e21_V_per_m2": -2.95, "asymmetry": 0.72}, "F5": {"Vzz_1e21_V_per_m2": -3.71, "asymmetry": 0.51}, "F6": {"Vzz_1e21_V_per_m2": -5.78, "asymmetry": 0.17}}}, "ground_state": {"method": "r²SCAN+U", "program": "dft", "energy_above_hull_meV_per_atom": 37, "magnetic_order": "antiferromagnetic"}, "notes_on_the_results": {"notes": ["By Löwdin's projections, O's p orbital along the axis of Vzz holds 1.77 electrons, and the two across it 1.77 each on average. These counts move charge from anions to cations, so they compare only between sites with like neighbours, and to about 0.03 electron. In our tests an imbalance of under 0.2 electron followed the gradient poorly.", "The remaining notes are on the crystal's structure and ground state.", "The crystal's relaxation began in space group P1 with 22 atoms in the primitive cell, and ended within 0.03 Å of the higher symmetry of space group P-1.", "The lowest calculated mixture of competing phases rests on the fitted energy of Fe, with which that metal's compounds are usually off by 0.1 eV for each of its atoms, and seldom by over 0.3. Alloys and other metal-rich compounds of Fe are left out in r²SCAN+U, and one of them might lower the mixture.", "The electrons with a U may settle in several states, and this is the lowest that a search found in this cell."]}, "run_times": {"this_property": ["r²SCAN+U single point with electric field gradients (22 atoms, 160 k-points, spin-polarised): 2.5 min on 16 vCPUs (AMD EPYC).", "r²SCAN+U single point (22 atoms, 160 k-points, spin-polarised): 3.5 min on 16 vCPUs (Intel Xeon).", "Together these used 96 vCPU-minutes."]}}